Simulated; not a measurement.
{"formula": "Sr3P6O6N8", "space_group": "P-3", "property": "core-level shift in X-ray photoemission", "of": {"line": "N 1s", "reference": "TiN, in space group 225"}, "method": {"name": "r²SCAN without spin–orbit coupling, with a core electron taken out of one atom in a supercell of 69 atoms, and the valence electrons relaxed (ΔSCF). Our own script subtracts the reference crystal's result", "program": "VASP 6.6.1, with our DFT code and pydefect 0.10.1 for a charged supercell's images", "known_error": "In our tests on 16 lines of oxides with a gap, 11 shifts were 0.4 to 1.5 eV above the measured ones, by 1.1 on average, and the others, which were Ti's and those of the narrow-gap Bi₂O₂Se, were up to 0.8 below them."}, "notes": ["The hole leaves the supercell charged. The screening part includes a correction of +0.62 eV for its periodic images, with the electrons' permittivity of 3.3 to 3.6 that our DFT code gives in r²SCAN.", "Counted from the valence band's top, as the known error's measurements of such crystals are too, a shift tells as much of that top as of the atom's charge. Counted from the Fermi level, as most spectra are, the line would lie higher by up to that top's real distance from the conduction band. The top is r²SCAN's, whose error differs between kinds of state, so a small shift between two crystals with unlike tops may be the functional's.", "The sites of N are numbered as the structure lists them, and a value without a site is the mean over its atoms.", "A positive shift is a higher binding energy than the reference's. The initial-state part is from the level's depth in the ground state, and the screening part is positive where the hole is screened less well than in the reference. Satellites, vibrations and surfaces are left out.", "The level's depth is from the crystal's own cell, and the screening part from two runs of the supercell with the same settings, with the hole and without. There the hole's atom is a species of its own, and the others may have softer PAW files.", "The reference was calculated at its measured structure.", "The remaining notes are on the crystal's structure and ground state.", "The gap in r²SCAN is typically 20 to 30% too narrow, by our tests."], "values": {"binding_energy_from_the_valence_band_top_eV": 396.5, "binding_energy_shift_eV": -0.67, "initial_state_part_eV": -2.63, "screening_part_eV": 1.96, "binding_energy_from_the_valence_band_top_by_site_eV": {"N1": 397.48, "N2": 396.17}, "binding_energy_shift_by_site_eV": {"N1": 0.31, "N2": -1.0}, "initial_state_part_by_site_eV": {"N1": -1.61, "N2": -2.97}, "screening_part_by_site_eV": {"N1": 1.92, "N2": 1.97}, "counted_from": "the valence band's top", "reference_counted_from": "the Fermi level"}, "structure": {"cell": {"a": 7.312, "c": 6.031}, "sites": [["Sr", "1a", 0, 0, 0], ["Sr", "2d", "1/3", "2/3", 0.1158], ["P", "6g", 0.176, 0.3982, 0.6104], ["O", "6g", 0.0739, 0.3641, 0.8387], ["N", "2d", "1/3", "2/3", 0.58], ["N", "6g", 0.0275, 0.3302, 0.3942]], "relaxed_in": "r²SCAN", "starting_structure": "a measured one from the Crystallography Open Database"}, "ground_state": {"method": "r²SCAN", "program": "our DFT code", "energy_above_hull_meV_per_atom": 0, "magnetic_order": "none"}, "run_times": {"this_property": ["Our DFT code, r²SCAN DFPT permittivity and Born charges with their ground state (23 atoms, 4×4×4 k-mesh, 4×4×4 k-mesh for the density and further k-points of its own for the field's response): 11 s on 16 vCPUs (AMD EPYC).", "pydefect, image-charge correction: 2 s on 4 vCPUs (Intel Xeon).", "Its runs, timed or not, include those on its reference."]}}